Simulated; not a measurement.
{"title": "A matched pair for the selective deposition of TiO₂: Ti(NMe₂)₄, with no inhibitor, on Ru(0001) and on SiOCH", "precursor": "Ti(NMe₂)₄ [tetrakis(dimethylamido)titanium]", "series": ["Selective deposition: each precursor, with no inhibitor, on two surfaces. The first is bare Ru(0001), and the second is methylated amorphous SiO₂ (a model of SiOCH), with 2.8 Si–CH₃ and 1.4 OH per nm²", "Selective deposition: Ti(NMe₂)₄ [tetrakis(dimethylamido)titanium], with no inhibitor, on two surfaces. The first is bare Ru(0001), and the second is each member in turn"], "method": "Plane-wave PAW DFT, on periodic slabs. Learned potentials quenched any glass and proposed the poses and paths, and r²SCAN+rVV10 refined the lowest, so it gives the structures, bond lengths and charges. The other functionals' energies are single points on those structures, with hybrids only where the slab has a gap. A lower pose or path may exist, and only a few sorts of first reaction were searched.", "known_errors": "Such calculations failed our test of whether they predict a measured selectivity. A kinetic rule, which we fixed beforehand, turned their energies into a call of growth on one surface, on the other, or with no selectivity. It was right for 22 of 50 published cases (44%), where always saying “no selectivity” is right for 25. Of the 25 selective cases it got 6 and had 3 backwards, and it called 9 of the other 25 selective. Where all the functionals agreed it was right for 19 of 38. On 24 further cases it got 11, as does that same guess. This tests the slabs, the energies and that rule together, and says nothing of any one energy's accuracy. The simpler comparisons of rates that are given here weren't tested themselves, and neither they nor the methods' agreement should be read as a forecast of whether or where a film grows. Each surface is one small, ideal patch, which is taken to stay as it is. A rate is that of the most reactive site that was found, however scarce, so a face with few such sites can seem as reactive as one with many. Steps, grain boundaries, dirt, later reactions, the precursor's decomposition in the gas and the growth of nuclei are left out, so a ratio of first steps' rates isn't a film's selectivity. This method's transition states missed our check against measurements: r²SCAN+rVV10 put 18 of 19, mostly of small molecules on silicon and metals, lower against the gas than experiments do, and was off by 0.38 eV on average (76% of their mean size, or 3.7 decades in a rate at 250 °C), and rev-vdW-DF2 by 0.30 eV (59%). A second check judged r²SCAN+rVV10's mean errors by pass marks that we fixed beforehand. Its measurements are mostly of small molecules, and its desorptions mostly of weakly bound ones, near 200 K. The 55 free-energy barriers to desorption from metals were 22% off, mostly too high, which passes, but is no better than guessing one value for all (rev-vdW-DF2 was 30% off, mostly too low, and misses). Without Au and Ag r²SCAN+rVV10's error is 32%, which would miss. The 31 on bare oxides and graphite were 18% off, which passes (rev-vdW-DF2 was 29% off, and misses). The 20 prefactors of desorption were 1.5 decades off, mostly too high, which only just passes, but is no better than guessing one value for all. The 16 free-energy barriers to a first reaction on metals were 26% off, mostly too low, which misses (rev-vdW-DF2 was 26% off, mostly too low, and misses). The 14 free-energy barriers to a layer's decomposition on metals were 51% off, mostly too high, which misses, and is no better than guessing one value for all (rev-vdW-DF2 was 50% off, and misses). The worst was four times too high, in a perfect layer that left its fragments no free site, and 3 more layers gave no value. The 10 chances that a precursor reacts at a collision were 4.2 decades off, too high in 8, which misses, and is no better than guessing one value for all (rev-vdW-DF2 was 4.0 decades off, too high in 8, and misses). About half of those references are our estimates from the dose that saturates a face, whereas the calculation is for its best site. The 12 chances that H₂ or CH₄ reacts at a collision with a metal were 1.6 decades off, too high in 12, which passes (rev-vdW-DF2 was 1.0 decades off, too high in 10, and passes). The 43 full layers' densities were 27% off, which misses. On metals the outcome was right for 42 of 43 molecules that react on heating, and 18 of 27 that leave whole, which misses. Another 5 of its slowest cases hadn't ended. No rate was checked for a precursor of Mo, Ru or Hf, on a native oxide, or for any precursor on a layer. The SiOCH slab may not be in its lowest form. ", "definitions": "Energies are electronic ones, in eV, with no zero-point term. A binding energy, a top and a reaction energy count from the surface and the molecule apart, and are negative where they lie lower. A reaction's top is its highest saddle, or what stands in for one, and its products may lie higher still. Its barrier is that top above the whole molecule's bound state, as it's given. No barrier was searched between that state and the gas or a path's start, so the desorption barrier is taken as the binding's size. A reaction's values are those of the site where its path was followed, and its product may lie lower at another. A table of the fastest reaction's rates takes each method's own fastest at each temperature. A star marks what is bound to the surface, and ·H a molecule or ligand that has taken up a hydrogen.", "rates": {"about": "Rates are by transition-state theory, from each named method's energies on r²SCAN+rVV10's structures, with a value for each temperature. The spread is the range of the methods' logarithms. rev-vdW-DF2 and optB88-vdW are close kin, so their agreement shows little. Gases are ideal, with their translation, rigid rotation, symmetry number and spin. Calculated vibrations are r²SCAN+rVV10's harmonic ones, of the whole molecule and of the surface's light atoms that it engages. A small imaginary one counts as real, and any under 50 cm⁻¹ is raised to that. Estimated vibrations come from a rule of ours, which turns a gas's rigid motions into soft vibrations and is fitted to calculated ones, so their prefactors are only typical ones. On 919 calculated states, most of them outside that fit, it misses the free energy's thermal part by 12% on average (about 13-fold in a rate at 280 °C), and by far more with bulky ligands, so it's shifted to match a like calculated state where there is one. Every site is taken to cover 0.2 nm², to match the calculated one, to ignore its neighbours and to trap each molecule that strikes it while it's empty. Desorption follows from that by detailed balance. “At once” marks a constant over kT/h, about 10¹³ s⁻¹, where this theory fails and no spread is given. A reaction's rate is how fast an unreacted site is converted for good, if that were its only reaction. A product can fall back until its by-product leaves, or until a further step uses it up, which is assumed to take a second. Only the time that a site spends unreacted is counted, so a rate can exceed that step's. A reaction with no barrier, whose product lies below the bound molecule, is taken straight from the gas, with no wait as that molecule, so its rate is an upper limit. An H atom that splits off an arriving molecule on a metal is assumed not to return. The rate includes the wait for a molecule, so it can't exceed the collisions, and methods that all reach that limit may still differ on the barrier. Tunnelling, other conformers and a weakly bound molecule's free gliding are left out, so the spread isn't the whole error. These are single steps on an ideal face, and not rates of growth.", "celsius": [150, 250, 350], "pressures_Pa": {"precursor": 10}}, "surfaces": {"Ru(0001)": {"is": "bare Ru(0001)", "work_function_eV": {"r²SCAN+rVV10": 5.15}}, "SiOCH": {"is": "methylated amorphous SiO₂ (a model of SiOCH), with 2.8 Si–CH₃ and 1.4 OH per nm²", "note": "This is one patch of 1.5 nm² of one glass, whose sites differ from each other and from other patches'. It has strained small rings, and hollows about 5 Å deep. Its methyls are all on top, where a real low-k film also has them inside, and often pores.", "slab's_band_edges_from_the_vacuum_eV": {"r²SCAN+rVV10": {"highest_filled": -7.73, "lowest_empty": -1.43}, "HSE06-D3(BJ)": {"highest_filled": -8.57, "lowest_empty": -1.24}}}}, "precursor_on_the_clean_surfaces": {"Ru(0001)": {"cell": "1.01 nm², 64 atoms before the gas, 3×3 k-points and 510 eV", "doubts": ["Some of these results are doubtful; see the notes after them."], "whole_molecule": {"held_by": "3 bonds between its Ti and the face's Ru and 3 bonds between its N and the face's Ru", "shortest_distances_Å": {"its Ti to the face's Ru": 2.76, "its N to the face's Ru": 2.16}, "its_most_stretched_bond": "Ti–N, by 8%", "bader_charge_of_the_bound_molecule_e": -0.11, "binding_energy_eV": {"r²SCAN+rVV10": -3.74, "rev-vdW-DF2": -3.02, "optB88-vdW": -2.98, "spread": "0.76 eV (20%)"}, "vibrations": "calculated", "desorption": {"log10_prefactor_per_second_at_250_C": 23.8, "log10_rate_constant_per_second": {"r²SCAN+rVV10": [-20.6, -12.1, -6.3], "rev-vdW-DF2": [-12.0, -5.1, -0.5], "optB88-vdW": [-11.5, -4.8, -0.2], "spread": [9.1, 7.3, 6.1]}}}, "fastest_reaction_by_r²SCAN+rVV10_at_250_C": {"equation": "Ti(NMe₂)₄ → C₈H₂₃N₄Ti* + H*, by C–H scission", "doubts": ["Some of these results are doubtful; see the notes after them."], "sort": "scission of one of its C–H bonds", "lengths_at_its_top_Å": {"C–H, parting": 1.52}, "bader_charge_of_the_gas's_atoms_at_its_end_e": -0.6, "barrier_eV": {"r²SCAN+rVV10": 0.39, "rev-vdW-DF2": 0.37, "optB88-vdW": 0.45, "spread": "0.08 eV (21%)"}, "top_eV": {"r²SCAN+rVV10": -3.35, "rev-vdW-DF2": -2.65, "optB88-vdW": -2.53, "spread": "0.82 eV (24%)"}, "reaction_energy_eV": {"r²SCAN+rVV10": -4.35, "rev-vdW-DF2": -3.58, "optB88-vdW": -3.42, "spread": "0.93 eV (21%)"}, "vibrations": "calculated", "log10_prefactor_per_second_at_250_C": 13.1, "notes_on_the_results": {"doubts": ["On its path the molecule comes near its periodic image, so the values include that contact."]}}, "log10_rate_of_the_fastest_reaction_per_site_per_second": {"r²SCAN+rVV10": [4.2, 4.2, 4.1], "rev-vdW-DF2": [4.2, 4.2, 4.1], "optB88-vdW": [4.2, 4.2, 4.1], "spread": [0.0, 0.0, 0.0]}, "other_reactions": [{"equation": "Ti(NMe₂)₄ → Ti(NMe₂)₃* + NMe₂*", "no_result": "DFT followed it, but its top, its product or its rate was unsound, so its values are left out. As calculated it wasn't clearly faster than those that are given, though it might be."}], "notes_on_the_results": {"doubts": ["The bound molecule comes within 3.0 Å of its periodic image, so its energy includes that contact."]}}, "SiOCH": {"cell": "1.45 nm², 109 atoms before the gas, 1×1 k-points and 540 eV", "whole_molecule": {"held_by": "1 hydrogen bond between its N and the face's H", "shortest_distances_Å": {"its N to the face's H": 1.63}, "its_most_stretched_bond": "Ti–N, by 4%", "bader_charge_of_the_bound_molecule_e": 0.1, "binding_energy_eV": {"r²SCAN+rVV10": -0.97, "rev-vdW-DF2": -0.88, "optB88-vdW": -1.16, "HSE06-D3(BJ)": -1.01, "ωB97M-V": -0.95, "spread": "0.28 eV (29%)"}, "vibrations": "calculated", "desorption": {"log10_prefactor_per_second_at_250_C": 19.4, "log10_rate_constant_per_second": {"r²SCAN+rVV10": [9.0, 11.0, 12.3], "rev-vdW-DF2": [10.1, 11.9, 13.0], "optB88-vdW": [6.7, 9.1, 10.8], "HSE06-D3(BJ)": [8.4, 10.5, 12.0], "ωB97M-V": [9.2, 11.2, 12.5], "spread": [3.4, 2.8, 2.2]}}}, "fastest_reaction_by_r²SCAN+rVV10_at_250_C": {"equation": "O–H* + Ti(NMe₂)₄ → O–Ti(NMe₂)₃* + HNMe₂", "doubts": ["Some of these results are doubtful; see the notes after them."], "sort": "exchange of its NMe₂ with the face's O–H", "reaction_energy_with_the_by_product_in_the_gas_eV": {"r²SCAN+rVV10": -1.4, "rev-vdW-DF2": -1.3, "optB88-vdW": -1.57, "HSE06-D3(BJ)": -1.56, "ωB97M-V": -1.49, "spread": "0.27 eV (19%)"}, "desorption_barrier_of_the_by_product_eV": {"r²SCAN+rVV10": 0.43, "rev-vdW-DF2": 0.33, "optB88-vdW": 0.44, "HSE06-D3(BJ)": 0.27, "ωB97M-V": 0.41, "spread": "0.17 eV (40%)"}, "vibrations": "calculated", "notes_on_the_results": {"doubts": ["No barrier was found on the path to its product, so its rate is an upper limit."]}}, "log10_rate_of_the_fastest_reaction_per_site_per_second": {"r²SCAN+rVV10": [4.2, 4.2, 4.1], "rev-vdW-DF2": [4.2, 4.2, 4.1], "optB88-vdW": [4.2, 4.2, 4.1], "HSE06-D3(BJ)": [4.2, 4.2, 4.1], "ωB97M-V": [4.2, 4.2, 4.1], "spread": [0.0, 0.0, 0.0]}}}, "comparison": {"about": "These are calculated steps on ideal slabs, and no forecast of whether or where a film grows, even where the methods agree. A rule that we built on such steps called 22 of 50 published cases of selective deposition rightly (44%), where always saying “no selectivity” gets 25. What follows comes from the same states as the rates above. The precursor's uptake is how often an empty site gains it for at least a second. Where the bound molecule stays that long, every collision is assumed to count, less any that a calculated saddle before that state turns back. Otherwise it's the collisions times the chance of its likeliest reaction that leaves its central atom there. It has a range where a product can fall back or carry that atom off, or where the whole molecule, if it ignored its neighbours, would fill most sites but leaves within a second, as the further step that uses that state up takes a second or no time. Where r²SCAN+rVV10 has a by-product leave within that second, its calculated exit is the further step, and gives no range.", "log10_of_the_precursor's_uptake_on_Ru(0001)_over_that_on_SiOCH": {"r²SCAN+rVV10": [0.0, 0.0, 0.0], "rev-vdW-DF2": [0.0, 0.0, 0.0], "optB88-vdW": [0.0, 0.0, 0.0], "spread": [0.0, 0.0, 0.0]}, "at_250_C": "By r²SCAN+rVV10, on Ru(0001) the precursor binds by 3.7 eV and stays, and is assumed to be taken up at every collision, which is an upper limit, as any barrier on its way in is left out. On SiOCH the precursor is taken up by reacting (O–H* + Ti(NMe₂)₄ → O–Ti(NMe₂)₃* + HNMe₂), at about 10^4 s⁻¹. On SiOCH DFT didn't search for a barrier on the way to that path's start, so the rate may be too high. Its calculated uptake is within tenfold on the two by all 3 methods. It's over 1 s⁻¹ on both by all 3 methods."}, "run_times": {"about": "Measured hours of all the calculations that this pair draws on, most of which other records share. A card is a GPU.", "programs": ["dft", "dft", "PET-MAD-S 1.6.0", "simple-dftd3 1.7"], "r²SCAN+rVV10": {"core_hours": 541.44}, "rev-vdW-DF2": {"core_hours": 15.36}, "optB88-vdW": {"core_hours": 19.66}, "HSE06-D3(BJ)": {"core_hours": 2.73, "card_hours": 0.01}, "ωB97M-V": {"core_hours": 23.98, "card_hours": 0.02}, "searches, and other runs": {"core_hours": 98.5, "card_hours": 0.05}}}